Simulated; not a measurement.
{"film": "amorphous InGaZnO₄ of low density (5.53 g/cm³)", "defect": "one N in place of an O", "series": "N atoms in place of O in amorphous InGaZnO₄ of low density (5.53 g/cm³), from site to site", "method": "Plane-wave PAW DFT in our DFT code, at the one k-point (¼, ¼, ¼) and at the film's own fixed lattice. r²SCAN found the structures, with the middle of a smooth cutoff at 330 eV in the searches and then at 540 eV. HSE06, DD-PBE0 and HISS are single points at those structures, at 510 eV. DD-PBE0 has 1/ε∞ = 0.292 of exact exchange, by the film's calculated ε∞, and HISS is a double range-separated hybrid. An even number of electrons was relaxed without spin, and then tested for a lower magnetic state in r²SCAN, but not in the hybrids. \"HSE06, relaxed\" is no single point, but has each structure converged again in HSE06. At each charge DFT relaxed starting structures about the site. Where a first round of those gave a form of the wanted sort, with an even number of electrons, a learned potential proposed more. The lowest form of that sort was taken, which needn't be the lowest in the cell. Where hops were searched, it then settled, step by step, into any lower minimum that it reaches with its charge kept, either over less than 0.2 eV or, if that minimum is no hop away, by a way no higher than its lowest hop. The film wasn't annealed about it. At −1 it's the ion N³⁻ at the chosen O's site, or within 2.5 Å of it. At 0 that N has one hole, and at +1 it's bonded to a neighbouring O, wherever the two then lie. A lone N with two holes, or one that is bonded to several O, wasn't searched. A single hole counts as trapped if two atoms have at least 0.45 of its spin in r²SCAN, by Hirshfeld's moments. r²SCAN tends to spread a hole, and to distort the film too little about it. It may find none where a hybrid would, and the hybrids' single points may bind one too weakly. That, or a missed form, would make the correlation energy U too low. A formation energy has the Fermi level at the same method's conduction edge, counts N from ½N₂ and O from ½O₂ at rest, and has Kumagai and Oba's correction for a charge's images. A level (q/q′) is the Fermi level at which those charges' lowest forms tie. Unless they say otherwise, levels are counted from the same method's conduction edge in the perfect cell, with its atoms at rest, so a positive one is in the band. The valence edge is that cell's highest filled level, and a level under it means that the holes would rather be in the band. Two charges' forms may lie at different places, and what is calculated from both then includes the energy of that move. The edges are from a 2×2×2 mesh through Γ. Electrons that spread over more than a quarter of the atoms are the band's, and give no value. Atoms' charges and spins, lengths and harmonic wavenumbers are r²SCAN's, the last with all but the defect's own atoms held. A free energy adds the ideal gases, those atoms' modes and an O₂'s spin states, less the chosen O's three modes for each O of the film that those atoms include or replace, and no other change in the film's vibrations or edges. To see whether the glass itself had relaxed, each of r²SCAN's forms was undone and relaxed, which can miss a gain. A form one hop away wasn't, and may include one. It's the end of a hop that was recorded, and others may end lower. In, Ga and Zn count as bonded to O, F or N within 2.65, 2.35 and 2.5 Å, and to Cl within 0.35 more. Two anions are bonded within 2.1 Å, or 2.3 with Cl. A metal's count of O leaves out an added O₂. Its bond to O is broken or made if it passes that length by 0.15 Å on both sides. Coordinates are in Å from the middle of the defect's anions, or from the O that has most of a lone hole, as are a form's distances to the chosen site and to other forms. The film's change leaves out any atom that is added or taken out, with its bonds.", "film's_making": "The film is modelled by 8 cubic, periodic and stoichiometric cells of 168 atoms, with no surface and no hydrogen of their own. A learned potential cooled each from a melt, at 10 K/ps from 1,900 to 700 K, in a swollen box that it then released, which left it less dense, with wider voids. r²SCAN relaxed the cells to zero pressure, though a cube keeps a shear stress of about 1 GPa, and aged them: it put a vacancy (neutral, and +2) or a proton at each O, or a hydride beside each metal atom, relaxed, undid that and relaxed again, and kept any form that was over 0.04 eV lower with no O–O or metal–metal bond. A wider search can still find lower ones. A sputtered or ALD film isn't made so, and its structure may differ.", "known_errors": "At 30 sites of ten such defects in three compositions, r²SCAN's search was repeated with up to twice the starts and other random shakes. Of their 55 forms, 51 kept their energy within 0.05 eV. The other four differed by 0.3 to 0.5 eV (20 to 35% of r²SCAN's mean gap), two each way, so a search can miss a lower form. In cells four times as large, relaxed again in r²SCAN at the lower cutoff and with no new search, 55 formation energies moved by 0.13 eV, and 39 levels by 0.12 (root mean squares; both about 9% of that gap). Those of charged added O, of two holes and of two trapped electrons moved by up to 0.5. At the same structures, 16 r²SCAN levels differed in VASP by 0.04 eV, and 47 formation energies by 0.08 (root mean squares; 3 and 6% of that gap). From each method's conduction edge, 27 two-electron levels of added O, and of N, F or Cl in an O's place, lay on average 0.60 eV higher in r²SCAN than in the RPA with G₀W₀'s edge, and 0.42 higher in HSE06 (20 and 14% of G₀W₀'s gap). DD-PBE0's and HISS's differed from the RPA's by 2 and 4% of it (root mean squares).", "lab_check": "No energy or level of this defect in an amorphous film was compared with a measurement, so those and their trends with composition are unchecked. In crystals, the enthalpies of making Zn₃N₂, GaN and InN from their metals' oxides and N₂, with O₂ given off, were compared with measured ones, at 298 K and with r²SCAN's harmonic modes. HSE06's were 8% too low (0.39 eV for each N; a root mean square), which misses our bar of 0.2 eV, DD-PBE0's 8%, r²SCAN's 6% and HISS's 3%. HSE06's changes between metals were off by 22% of the measured changes, within our bar of 50%. In crystalline ZnO, the (0/−1) level's depth under the conduction edge was compared with a measured optical threshold. HSE06's was 45% too shallow (0.95 eV), which misses our bar of 0.3 eV, r²SCAN's 72%, DD-PBE0's 30% and HISS's 27%, though a threshold can overstate a level's depth. There HSE06 puts most of the neutral form's hole on N, as is observed. The level's change between oxides is unchecked. HSE06's gap of amorphous InGaZnO₄ is 21% under measured ones, and DD-PBE0's and HISS's are 8 to 9% over.", "cell": {"atoms": "In24 Ga24 Zn24 O96", "side_Å": 13.16, "film's_density_g/cm³": 5.53}, "site": "cell 4, site 86 (InGa2Zn), an O that was chosen at random, apart from its cell's others, though its defect then led to a lower form of the cell", "that_O_in_the_perfect_film": {"its_metals_(and_how_many_O_each_has)": "Ga at 1.88 Å (4 O), Zn at 1.99 Å (5 O), Ga at 2.02 Å (5 O), In at 2.31 Å (6 O)", "Bader_charge_e": -1.31, "electron's_potential_energy_over_the_mean_at_O_eV": -0.38, "atoms_within_3.5_Å_of_it_xyz": "O 0.00 0.00 0.00; Ga -1.13 -0.90 -1.19; Zn -1.08 0.92 1.40; Ga 1.69 -0.30 -1.07; In 0.65 -1.40 1.72; O 0.42 -1.59 -1.95; O 2.55 -0.64 0.64; O -1.62 -0.88 2.10; O 0.49 0.31 2.99; O -2.56 1.70 0.19; O -1.93 0.25 -2.39; O -2.37 -2.06 -0.46; O 2.21 1.25 -1.97; O 0.73 -3.10 0.47; O -0.51 2.73 -1.70; Ga -2.14 1.94 -1.63"}, "cell's_gap_eV": {"r²SCAN": 1.38, "HSE06": 2.51, "DD-PBE0": 3.62, "HISS": 3.4, "HSE06, relaxed": 2.55}, "calculated_static_permittivity_in_the_correction": 11.0, "charges": [{"charge": "+1", "starting_structures": "33", "it_is": "N bonded to an O", "bonds": ["O–N at 1.505 Å"], "its_anions": [{"atom": "O", "its_metals_(and_how_many_O_each_has)": "Ga at 1.85 Å (4 O), Zn at 2.22 Å (4 O)", "Bader_charge_e": -0.89}, {"atom": "N", "its_metals_(and_how_many_O_each_has)": "Ga at 1.88 Å (3 O), Zn at 1.89 Å (4 O), In at 2.13 Å (5 O)", "Bader_charge_e": -0.91}], "from_the_chosen_site_Å": 2.07, "film's_change": {"furthest_move": "Zn by 0.92 Å", "move_over_0.5_Å": "3 Zn, 5 O, 1 Ga and 1 In", "bonds_broken": "5 In–O and 3 Zn–O", "bonds_made": "1 In–O and 2 Zn–O"}, "atoms_within_3.5_Å_xyz": "O -0.61 -0.06 0.43; N 0.61 0.06 -0.43; Zn 0.62 1.78 0.36; Ga -1.84 -1.25 -0.29; Ga 0.31 -0.34 -2.24; In 2.13 -0.94 0.67; O -1.05 -1.58 -1.95; O 1.78 0.92 1.94; O -0.98 2.52 -0.92; Zn -2.66 1.85 -0.17; O -3.25 -0.04 -0.25; O 0.67 -2.75 1.74", "its_own_atoms'_wavenumbers_cm⁻¹": [862, 750, 567, 514, 306, 221], "highest_filled_Kohn–Sham_level,_where_it's_over_the_valence_edge_and_lies_at_the_defect,_from_the_conduction_edge_eV": {"r²SCAN": -1.15, "HSE06": -2.19, "DD-PBE0": -3.27, "HISS": -3.05, "HSE06, relaxed": -2.13}, "formation_energy_eV": {"r²SCAN": 5.11, "HSE06": 5.09, "DD-PBE0": 5.54, "HISS": 5.44, "HSE06, relaxed": 5.1}, "of_which_the_images'_correction_in_r²SCAN_eV": 0.11, "to_add_for_a_free_energy_eV": {"against": "1 bar of N₂ and 0.2 bar of O₂"}}, {"charge": "0", "starting_structures": "8, of which 1 shared their charge with a band, or had no bond to hold it", "its_anions": [{"atom": "N", "its_metals_(and_how_many_O_each_has)": "Ga at 1.92 Å (3 O), Ga at 1.93 Å (3 O), Zn at 2.01 Å (4 O), In at 2.60 Å (5 O)", "Bader_charge_e": -1.2, "spin": 0.7}], "atoms_with_at_least_0.1_of_the_hole's_spin": [{"atom": "N", "its_metals_(and_how_many_O_each_has)": "Ga at 1.92 Å (3 O), Ga at 1.93 Å (3 O), Zn at 2.01 Å (4 O), In at 2.60 Å (5 O)", "Bader_charge_e": -1.2, "spin": 0.7, "is_the_defect's_own_atom": true}], "from_the_chosen_site_Å": 0.25, "film's_change": {"furthest_move": "O by 0.70 Å", "move_over_0.5_Å": "1 O", "bonds_broken": "1 Ga–O", "bonds_made": "1 Zn–O"}, "atoms_within_3.5_Å_xyz": "N 0.00 0.00 0.00; Ga 1.80 -0.06 -0.67; Ga -1.22 -1.03 -1.10; Zn -1.02 0.82 1.53; In 0.69 -1.47 2.03; O 2.56 -0.60 1.00; O -0.46 2.51 -1.38; O -0.05 -2.04 -2.07; O -1.56 -0.97 2.29; O -2.05 0.18 -2.22; O -2.58 1.62 0.42; Ga -2.16 1.84 -1.41; O 0.75 -3.07 0.69; O 2.37 1.34 -1.74; O -2.45 -2.13 -0.24; O 0.51 0.23 3.25", "formation_energy_eV": {"r²SCAN": 4.72, "HSE06": 4.87, "DD-PBE0": 4.9, "HISS": 5.04, "HSE06, relaxed": 4.86}}, {"charge": "−1", "starting_structures": "25", "it_is": "a nitride ion", "its_anions": [{"atom": "N", "its_metals_(and_how_many_O_each_has)": "Ga at 1.88 Å (3 O), Ga at 1.88 Å (3 O), Zn at 1.97 Å (4 O), In at 2.22 Å (5 O)", "Bader_charge_e": -1.58}], "from_the_chosen_site_Å": 0.16, "film's_change": {"furthest_move": "O by 0.71 Å", "move_over_0.5_Å": "1 O", "bonds_broken": "1 Ga–O", "bonds_made": "1 Zn–O"}, "atoms_within_3.5_Å_xyz": "N 0.00 0.00 0.00; Ga -1.21 -0.84 -1.17; Ga 1.69 0.11 -0.82; Zn -1.07 1.01 1.30; In 0.63 -1.25 1.72; O 2.62 -0.43 0.80; O -1.75 -0.69 2.21; O -0.12 -1.88 -2.24; O 0.70 -3.01 0.51; O -2.07 0.34 -2.34; O 0.48 0.34 3.14; O -2.51 -1.95 -0.37; O -2.66 1.82 0.24; O -0.57 2.79 -1.62; O 2.27 1.52 -1.89; Ga -2.22 2.02 -1.58", "its_own_atoms'_wavenumbers_cm⁻¹": [707, 648, 430], "highest_filled_Kohn–Sham_level,_where_it's_over_the_valence_edge_and_lies_at_the_defect,_from_the_conduction_edge_eV": {"r²SCAN": -1.07, "HSE06": -2.01, "DD-PBE0": -3.07, "HISS": -2.79, "HSE06, relaxed": -2.09}, "formation_energy_eV": {"r²SCAN": 3.74, "HSE06": 3.5, "DD-PBE0": 3.07, "HISS": 3.32, "HSE06, relaxed": 3.46}, "of_which_the_images'_correction_in_r²SCAN_eV": 0.14, "to_add_for_a_free_energy_eV": {"against": "1 bar of N₂ and 0.2 bar of O₂"}}], "between_the_charges'_forms_in_r²SCAN_Å": {"+1 and 0": 2.2, "+1 and −1": 2.1, "0 and −1": 0.3}, "levels_from_the_conduction_edge_eV": {"(+1/−1)": {"r²SCAN": -0.68, "HSE06": -0.79, "DD-PBE0": -1.23, "HISS": -1.06, "HSE06, relaxed": -0.82}, "(+1/0)": {"r²SCAN": -0.39, "HSE06": -0.22, "DD-PBE0": -0.63, "HISS": -0.4, "HSE06, relaxed": -0.25}, "(0/−1)": {"r²SCAN": -0.98, "HSE06": -1.36, "DD-PBE0": -1.83, "HISS": -1.72, "HSE06, relaxed": -1.39}}, "those_levels_over_the_valence_edge_eV": {"(+1/−1)": {"r²SCAN": 0.7, "HSE06": 1.72, "DD-PBE0": 2.39, "HISS": 2.34, "HSE06, relaxed": 1.74}, "(+1/0)": {"r²SCAN": 0.99, "HSE06": 2.29, "DD-PBE0": 2.98, "HISS": 3.0, "HSE06, relaxed": 2.31}, "(0/−1)": {"r²SCAN": 0.41, "HSE06": 1.15, "DD-PBE0": 1.79, "HISS": 1.68, "HSE06, relaxed": 1.16}}, "correlation_energy_U,_the_second_electron's_level_less_the_first's_eV": {"r²SCAN": -0.58, "HSE06": -1.14, "DD-PBE0": -1.19, "HISS": -1.32, "HSE06, relaxed": -1.15}, "stablest_of_these_charges_at_the_conduction_edge,_before_any_hop": {"r²SCAN": "−1", "HSE06": "−1", "DD-PBE0": "−1", "HISS": "−1", "HSE06, relaxed": "−1"}, "those_methods_agree_on_it": true, "notes": ["Adding this defect and undoing it lowered the cell by 0.38 eV in r²SCAN, so the search began again from the lower cell, in which the chosen O may have moved, and all values are counted from that."], "note_on_the_runs": "A run of rough relaxations has up to four, with the time of all and the steps of the longest.", "run_times": ["rough r²SCAN relaxations of a search, in our DFT code, 61 runs (168 atoms): 77 to 2,273 s each on 4 vCPUs (AMD EPYC, Intel Xeon).", "relaxations with a learned potential, and not DFT, 4 runs (168 atoms): 6 to 7 s each on one shared H100.", "r²SCAN relaxation and single point, in our DFT code, 5 runs (168 atoms): 310 to 491 s each on 8 vCPUs (AMD EPYC, AMD EPYC 9755).", "single points in HSE06, DD-PBE0, HISS, with the search for lower states, in our DFT code, 4 runs (168 atoms): 41 to 128 s each on one H100.", "HSE06 relaxation and single point, in our DFT code, 4 runs (168 atoms): 22 to 44 s each on one H100.", "r²SCAN force constants by finite differences, in our DFT code, 3 runs (168 atoms): 182 to 584 s each on 8 vCPUs (AMD EPYC, AMD EPYC 9755).", "the molecule N₂ in each method, with its modes, in our DFT code (2 atoms): 175 s on 8 vCPUs (AMD EPYC).", "the molecule O₂ in each method, in our DFT code (2 atoms): 229 s on 8 vCPUs (AMD EPYC).", "rough r²SCAN relaxations of a search, in our DFT code (168 atoms): 70 s on 8 vCPUs (AMD EPYC).", "single points in r²SCAN, HSE06, DD-PBE0, HISS, with the search for lower states, in our DFT code (168 atoms): 131 s on one H100.", "single points in HSE06, with the search for lower states, in our DFT code (168 atoms): 40 s on one H100."]}